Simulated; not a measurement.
{"formula": "C15H20N4", "space_group": "C2/m", "property": "effective masses", "method": {"name": "r²SCAN+rVV10 without spin–orbit coupling or phonons, as the bare bands' conductivity masses, averaged over each edge's carriers at 300 K", "program": "The DFT code and BoltzTraP2 26.3.1"}, "notes": ["A carrier's mass is the harmonic mean over directions.", "The distance to the next band is the least at one k-point, among the states within 0.1 eV of the edge.", "A density-of-states mass gives the effective density of states at 300 K, and can lie under the conductivity mass where a band isn't parabolic.", "Coordinates of k are in the reciprocal axes of the conventional cell.", "The remaining notes are on the crystal's structure and ground state.", "In a crystal of molecules, the gap in r²SCAN+rVV10 was typically 35 to 45% narrower than by G₀W₀ in our tests."], "structure": {"cell": {"a": 8.243, "b": 10.042, "c": 14.006, "beta": 97.66}, "sites": [["C", "4i", 0.081, 0, 0.1928], ["C", "8j", 0.0044, 0.1127, 0.2463], ["C", "8j", 0.0592, 0.0774, 0.3533], ["C", "8j", 0.1265, 0.4235, 0.6489], ["C", "8j", 0.18, 0.0774, 0.7701], ["C", "8j", 0.2165, 0.3758, 0.136], ["C", "8j", 0.2231, 0.0765, 0.9572], ["C", "8j", 0.2288, 0.1246, 0.4008], ["H", "4i", 0.0428, 0, 0.1158], ["H", "4i", 0.2137, 0, 0.2029], ["H", "8j", 0.0298, 0.1164, 0.6025], ["H", "8j", 0.0134, 0.3854, 0.6085], ["H", "8j", 0.0304, 0.2148, 0.2269], ["H", "8j", 0.1032, 0.1203, 0.9619], ["H", "8j", 0.1347, 0.3817, 0.7213], ["H", "8j", 0.1932, 0.3859, 0.9817], ["H", "8j", 0.2004, 0.268, 0.1354], ["H", "8j", 0.2398, 0.1164, 0.7108], ["H", "8j", 0.2314, 0.2321, 0.4115], ["N", "8j", 0.0533, 0.4378, 0.137], ["N", "8j", 0.2516, 0.0621, 0.4977]], "relaxed_in": "r²SCAN+rVV10", "starting_structure": "a measured one from the Crystallography Open Database"}, "values": {"electron_mass_mₑ": 17, "electron_masses_by_direction_mₑ": {"at 6° from the normal to the bc plane": 12, "along b": 15, "at 6° from c": 40}, "electron_density_of_states_mass_mₑ": 9.2, "effective_density_of_conduction_states_at_300_K_per_cm3": 7.1e+20, "conduction_bottom_at": "zone-boundary point k = (0, 1, 0)", "distance_to_the_next_conduction_band_eV": 0.05, "hole_mass_mₑ": 7.0, "hole_masses_by_direction_mₑ": {"at 2° from the normal to the bc plane": 3.0, "at 2° from c": 18, "along b": 27}, "hole_density_of_states_mass_mₑ": 8.7, "effective_density_of_valence_states_at_300_K_per_cm3": 6.4e+20, "valence_top_at": "near k = (0.4, 0.13, 0.33)", "distance_to_the_next_valence_band_eV": 0.04}, "ground_state": {"method": "r²SCAN+rVV10", "program": "dft", "energy_above_hull_meV_per_atom": 217, "magnetic_order": "none"}, "notes_on_the_results": {"on_the_method": {"known_error": "We have no test on crystals of molecules or on bands as narrow as its electrons' and holes', whose masses depend strongly on the functional, and whose real carriers often hop as small polarons."}}, "run_times": {"this_property": ["r²SCAN+rVV10 single point with band energies, 6 runs (78 atoms, 18 k-points): from 9 s (bands at 1 k-point) to 1.9 min (bands at 320 k-points) on 16 vCPUs (Intel Xeon), summing to 6.5 min.", "BoltzTraP2, band interpolation and Boltzmann transport (78 atoms, 7 bands, 297 irreducible k-points): 4 s on 4 vCPUs (AMD EPYC).", "Together these used 1.7 vCPU-hours."]}}